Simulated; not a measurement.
{"formula": "LaMg4Ir2", "space_group": "P4_2/mnm", "property": "Mössbauer parameters", "of": {"nucleus": "193Ir"}, "method": {"name": "r²SCAN", "program": "dft", "known_error": "These runs use's own PAW data, which differ from the ground state's."}, "notes": ["Spin–orbit coupling is left out, which can move the gradients at and beside Ir. In our tests it moved some heavy elements' by next to nothing, and Bi's in Bi₂Se₃ by over half."], "structure": {"cell": {"a": 8.391, "c": 4.048}, "sites": [["La", "2a", 0, 0, 0], ["Mg", "8i", 0.1626, 0.5995, 0], ["Ir", "4f", 0.3102, 0.3102, 0]], "relaxed_in": "r²SCAN", "starting_structure": "a calculated one from the Alexandria database"}, "values": {"sites": {"Ir": {"isomer_shift_mm_per_s": 1.52, "quadrupole_splitting_mm_per_s": -3.49, "Vzz_1e21_V_per_m2": -22.6, "asymmetry": 0.12, "Vzz_axis": "at right angles to c"}}}, "ground_state": {"method": "r²SCAN", "program": "dft", "energy_above_hull_meV_per_atom": 43, "magnetic_order": "none"}, "notes_on_the_results": {"notes": ["The parameters are for atoms at rest. Velocities are for the γ ray of 73 keV. The splitting has the sign of eQVzz, for the ground level's tabulated quadrupole moment Q of +751 mb (Stone, IAEA, INDC(NDS)-0833, 2021).", "By Löwdin's projections in the DFT code, Ir's d orbitals hold 8.64 electrons, and dxy + dx²−y² − (dxz + dyz)/2 − dz² is −0.04, with z along the axis of Vzz. These counts move charge from anions to cations, so they compare only between sites with like neighbours, and to about 0.03 electron. A positive imbalance makes Vzz more positive, but uneven p orbitals, which aren't counted, often outweigh it.", "The isomer shift is against Ir metal, from the density at the nucleus by a straight line that is fitted to the measured shifts of 7 sites. So few sites make the known error itself unsure, and five of them are complex ions, which we calculated in salts of our own choice."]}, "run_times": {"this_property": ["r²SCAN single point with electric field gradients (14 atoms, 648 k-points): 1.8 min on 4 vCPUs (Intel Xeon).", "r²SCAN single point with electric field gradients on a coarser k-mesh as a check (14 atoms, 300 k-points): 50 s on 4 vCPUs (Intel Xeon).", "r²SCAN single point (14 atoms, 300 k-points): 29 s on 4 vCPUs (Intel Xeon).", "Together these used 13 vCPU-minutes."]}}